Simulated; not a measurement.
{"formula": "GeSe", "space_group": "Pnma", "property": "point defect", "of": {"defect": "Br on Se's site"}, "method": {"name": "HSE06 supercell at one k-point, with the atoms relaxed from where r²SCAN+rVV10 left them after a search in PBEsol, and corrected for its size, with r²SCAN+rVV10's changes of energy in a larger supercell of 96 atoms", "program": "VASP 6.6.1, with our DFT code for the band gap and the permittivities, and pydefect 0.10.1 for the correction", "known_error": "Twenty donors' levels were 0.13 eV from measured ones on average, but the eight deeper than 0.1 eV were 0.3 off and the worst 1.2; those tests had no larger supercell and no relaxation in the hybrid."}, "notes": ["Charges from +1 to −1 were calculated, in a supercell of 48 atoms whose images lie 9.9 Å apart. There, at one mean-value k-point, away from Γ, VASP relaxed eleven defect structures with PBEsol, and then, with r²SCAN+rVV10, the best at each charge that the defect held. A relaxation stops, often at its first step in the second functional, once it is predicted to gain under 4 meV more in the first or 8 meV in the second, and that gain is counted. One that runs out of steps may have up to 50 meV left. The size correction (after Kumagai and Oba) uses a static permittivity of 17 to 22 by axis.", "Only the nearest neighbours are listed, so longer bonds may be left out.", "The remaining notes are on the crystal's structure and ground state.", "A real form can lie above another if it is made at high pressure or temperature. DFT can also misrank two forms, as r²SCAN puts rutile above anatase, and hcp Co above bcc."], "caution": "Some of these results are doubtful; see the notes after them.", "values": {"host_band_gap_eV": 1.36, "stable_charges": [1, -1], "further_charges_may_be_stable": true, "transition_levels": [{"charges": "+1/-1", "above_valence_band_eV": 1.27, "below_conduction_band_eV": 0.08}]}, "structure": {"cell": {"a": 10.957, "b": 3.798, "c": 4.547}, "sites": [["Ge", "4c", 0.1242, 0.25, 0.1164], ["Se", "4c", 0.3518, 0.25, 0.9896]], "relaxed_in": "r²SCAN+rVV10", "starting_structure": "a measured one from the Crystallography Open Database"}, "ground_state": {"method": "r²SCAN+rVV10", "program": "our DFT code", "energy_above_hull_meV_per_atom": 29, "magnetic_order": "none"}, "notes_on_the_results": {"notes": ["VASP then relaxed the perfect cell and three of the defect's structures in HSE06, on the same lattice but without dispersion forces. The perfect cell's atoms moved by up to 0.02 Å, which gained 0.01 eV, and the defect's structures were given the same moves beforehand. The valence-band top is the perfect cell's highest level, moved by r²SCAN's step from its k-point to the true top, and the gap of 1.4 eV is HSE06's by our DFT code.", "With r²SCAN+rVV10, VASP also relaxed the states that are stable or nearly so in a larger supercell, of 96 atoms whose images lie 14.2 Å apart, and corrected them likewise. That changed their energies by +0.02 eV at +1, +0.04 eV at 0 and +0.16 eV at −1. HSE06 wasn't run in that cell, and its energies at those charges are given the same changes.", "As the Fermi level rises through the gap, the defect's charge goes from +1 to −1. (+1/−1) lies 1.27 eV above the valence-band top and 0.08 eV below the conduction-band bottom. It takes more than one electron at once, but there the charge 0 lies 0.07 eV higher by a hydrogen-like estimate, so near that a negative U isn't shown.", "Counting from the valence-band top, the study from r²SCAN+rVV10's energies, in the same gap, has (+1/−1) at 1.22 eV.", "At a charge of +1, it has 2 Ge at 2.63 to 2.68 Å, where Se had 3 Ge at 2.55 Å, and one Ge atom has moved 0.8 Å away from the defect's site. At a charge of −1, it has 2 Ge at 2.55 to 3.07 Å, where Se had 3 Ge at 2.55 Å, and 2 Ge atoms have moved 0.7 to 0.9 Å away from the defect's site.", "The defect's own relaxation in HSE06 gained 0.03 eV at +1, 0.02 eV at 0 and 0.03 eV at −1.", "The level (+1/−1) lies so near the conduction-band bottom that the charge −1 may not be stable.", "The remaining notes are on the crystal's structure and ground state.", "The crystal lies 29 meV per atom above another structure of this formula, one from Alexandria in space group R-3m.", "At its size, the gap in r²SCAN+rVV10 is typically 20 to 40% too narrow, by our tests, and can be under half the real one."]}, "run_times": {"this_property": ["Our DFT code, r²SCAN single point, 2 runs (8 atoms): 8 s (60 k-points) and 13 s (210 k-points) on 4 vCPUs (AMD EPYC).", "Our DFT code, r²SCAN single point with band energies, 3 runs (8 atoms): from 5 s (120 k-points, bands at 4 k-points) to 14 s (60 k-points, bands at 84 k-points) on 4 vCPUs (AMD EPYC), summing to 28 s.", "Our DFT code, HSE06 single point with band energies (8 atoms, 108 k-points, bands at 6 k-points): 1.9 min on 16 vCPUs (AMD EPYC).", "Our DFT code, r²SCAN DFPT Γ-point phonons, permittivity and Born charges with their ground state (8 atoms, 120 k-points, 576-point k-mesh for the density and further k-points of its own for the field's response): 93 s on 16 vCPUs (AMD EPYC).", "pydefect, finite-size charge corrections, 14 runs: 2 to 3 s each on 4 vCPUs (AMD EPYC), summing to 30 s.", "Its runs, timed or not, include those on the perfect crystal, and the semilocal search for the defect's structures."]}}